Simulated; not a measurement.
{"formula": "ZrAu2Al2", "space_group": "P4/nmm", "property": "plasma frequency and Fermi velocity", "method": {"name": "r²SCAN", "program": "The DFT code and BoltzTraP2 26.3.1", "known_error": "In our tests on 28 metals, its plasma frequencies missed the measured ones by 13% in the median and were mostly too high, most of all in the magnets Fe and FeSn, at 1.7 and 2.6 times the measured."}, "notes": ["BoltzTraP2 interpolated the bands from 276 irreducible k-points. The sums over the Fermi surface are at 300 K, without spin–orbit coupling. The plasma frequency is Drude's, unscreened. All electrons are taken to have one mean free path λ, which isn't calculated. Correlations that make electrons heavier are left out."], "values": {"plasma_frequency_eV": 4.42, "rms_fermi_velocity_1e5_m_per_s": 6.11, "resistivity_times_mean_free_path_1e-16_ohm_m2": 16.6, "lowest_plasma_frequency_eV": 3.82, "highest_plasma_frequency_eV": 4.7, "resistivity_times_mean_free_path_along_best_axis_1e-16_ohm_m2": 15.2, "resistivity_times_mean_free_path_along_worst_axis_1e-16_ohm_m2": 20.5}, "structure": {"origin_choice": 2, "cell": {"a": 4.102, "c": 10.784}, "sites": [["Zr", "2c", 0.25, 0.25, 0.2448], ["Au", "2a", 0.75, 0.25, 0], ["Au", "2c", 0.25, 0.25, 0.6395], ["Al", "2b", 0.75, 0.25, 0.5], ["Al", "2c", 0.25, 0.25, 0.8612]], "relaxed_in": "r²SCAN", "starting_structure": "a calculated one from the Alexandria database"}, "ground_state": {"method": "r²SCAN", "program": "dft", "energy_above_hull_meV_per_atom": 53, "magnetic_order": "none"}, "notes_on_the_results": {"notes": ["The plasma frequency is 4.70 eV in the ab plane and 3.82 along c, with a root mean square of 4.42. On their own k-mesh, these sums have 0.36 states per eV and atom at the Fermi level.", "The resistivity times λ is 15.2 × 10⁻¹⁶ Ω m² in the ab plane and 20.5 along c, with a harmonic mean of 16.6."]}, "run_times": {"this_property": ["r²SCAN single point with band energies (10 atoms, 256 k-points, bands at 50 k-points): 13 s on 4 vCPUs (AMD EPYC).", "r²SCAN single point with band energies, 4 runs (10 atoms, 256 k-points): from 10 s (bands at 276 k-points) to 14 s (bands at 320 k-points) on 16 vCPUs (AMD EPYC), summing to 48 s.", "BoltzTraP2, band interpolation and Boltzmann transport, 3 runs (10 atoms, 5 bands): from 6 s (50 irreducible k-points) to 7 s (126 irreducible k-points) on 4 vCPUs (AMD EPYC), summing to 19 s.", "Together these used 15 vCPU-minutes."]}}